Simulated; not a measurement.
{"series": "A free film of ZrO2 with faces that come from the fluorite cube's {111}, 5 layers of cations thick, at its crystal's own lattice, with 4 × (HF taken up) on each face of the cell", "what_changes": "the phase and its face", "about": "These values are gathered from the members' own records, and the series may have further members that aren't given here. A pair of members is compared in the methods that have both. The methods disagree on it if two put it in opposite orders, each by more than any stated margin, and it's otherwise too close to tell if one is within that margin. Signs are counted likewise. A percentage is null where the mean size is within the margin. Agreement between methods doesn't show that they're right.", "quantities": [{"quantity": "the mean surface energy of its two faces, against free HF at 0 K, in J/m²", "methods_and_checks": ["Single points, in VASP unless another code is named, on r²SCAN+rVV10 structures that the learned potential PET-MAD searched, at 0 K with static nuclei. One-shot HSE06 is HSE06's energy and levels on r²SCAN+rVV10's orbitals, without self-consistency. It hasn't been checked against measurements. A search with twice the effort, from another seed, found a lower form, by over 0.02 J/m², in 3 of 34 films with an ending or moved ions that keep their phase. The largest gain was 0.09 J/m², or 8% of their mean surface energy. The records give the forms so found, but a film with no such start may have missed as much."], "members": [{"member": "monoclinic (P2₁/c), (-111)", "r²SCAN+rVV10": -1.092, "r²SCAN": -1.146, "PBEsol": -1.032, "LDA": -1.339, "one-shot HSE06": -0.963}, {"member": "monoclinic (P2₁/c), (111)", "r²SCAN+rVV10": -0.841, "r²SCAN": -0.91, "PBEsol": -0.83, "LDA": -1.081, "one-shot HSE06": -0.784}, {"member": "polar orthorhombic (Pca2₁), (111)", "note": "Its faces have over 11 μC/cm² of uncancelled charge. Some of its molecules are on no cation, and its levels depend on how those are turned, so they aren't compared."}, {"member": "tetragonal (P4₂/nmc), (101)", "r²SCAN+rVV10": -0.934, "r²SCAN": -1.018, "PBEsol": -0.908, "LDA": -1.14, "one-shot HSE06": -0.874}], "agreement": {"margin": 0.02, "all methods": {"on_each_member's_sign": {"agree": 3, "disagree": 0}, "on_each_pair's_order": {"agree": 3, "disagree": 0}}, "r²SCAN against r²SCAN+rVV10": {"on_each_member's_sign": {"agree": 3, "disagree": 0}, "on_each_pair's_order": {"agree": 3, "disagree": 0}, "mean_difference": -0.069, "mean_absolute_difference_as_percent_of_the_mean_size": 7.2, "mean_absolute_difference_in_changes_between_members_as_percent_of_their_mean_size": 12.0}, "PBEsol against r²SCAN+rVV10": {"on_each_member's_sign": {"agree": 3, "disagree": 0}, "on_each_pair's_order": {"agree": 3, "disagree": 0}, "mean_difference": 0.0323, "mean_absolute_difference_as_percent_of_the_mean_size": 3.4, "mean_absolute_difference_in_changes_between_members_as_percent_of_their_mean_size": 19.5}, "LDA against r²SCAN+rVV10": {"on_each_member's_sign": {"agree": 3, "disagree": 0}, "on_each_pair's_order": {"agree": 3, "disagree": 0}, "mean_difference": -0.231, "mean_absolute_difference_as_percent_of_the_mean_size": 24.2, "mean_absolute_difference_in_changes_between_members_as_percent_of_their_mean_size": 16.3}, "one-shot HSE06 against r²SCAN+rVV10": {"on_each_member's_sign": {"agree": 3, "disagree": 0}, "on_each_pair's_order": {"agree": 3, "disagree": 0}, "mean_difference": 0.082, "mean_absolute_difference_as_percent_of_the_mean_size": 8.6, "mean_absolute_difference_in_changes_between_members_as_percent_of_their_mean_size": 28.7}}}, {"quantity": "the film's energy over the compound's usual crystal, against free HF at 0 K, in meV per cation", "methods_and_checks": ["Single points, in VASP unless another code is named, on r²SCAN+rVV10 structures that the learned potential PET-MAD searched, at 0 K with static nuclei. One-shot HSE06 is HSE06's energy and levels on r²SCAN+rVV10's orbitals, without self-consistency. It hasn't been checked against measurements. A search with twice the effort, from another seed, found a lower form, by over 0.02 J/m², in 3 of 34 films with an ending or moved ions that keep their phase. The largest gain was 0.09 J/m², or 8% of their mean surface energy. The records give the forms so found, but a film with no such start may have missed as much."], "members": [{"member": "monoclinic (P2₁/c), (-111)", "r²SCAN+rVV10": -302.5, "r²SCAN": -317.5, "PBEsol": -285.9, "LDA": -371.0, "one-shot HSE06": -266.7}, {"member": "monoclinic (P2₁/c), (111)", "r²SCAN+rVV10": -259.3, "r²SCAN": -280.8, "PBEsol": -255.9, "LDA": -333.3, "one-shot HSE06": -241.8}, {"member": "polar orthorhombic (Pca2₁), (111)", "note": "Its faces have over 11 μC/cm² of uncancelled charge. Some of its molecules are on no cation, and its levels depend on how those are turned, so they aren't compared.", "r²SCAN+rVV10": -201.1, "r²SCAN": -211.6, "PBEsol": -183.3, "LDA": -263.5, "one-shot HSE06": -160.8}, {"member": "tetragonal (P4₂/nmc), (101)", "r²SCAN+rVV10": -204.2, "r²SCAN": -209.1, "PBEsol": -179.1, "LDA": -268.8, "one-shot HSE06": -151.5}], "agreement": {"margin": 3.0, "all methods": {"on_each_member's_sign": {"agree": 4, "disagree": 0}, "on_each_pair's_order": {"agree": 5, "disagree": 1}}, "r²SCAN against r²SCAN+rVV10": {"on_each_member's_sign": {"agree": 4, "disagree": 0}, "on_each_pair's_order": {"agree": 5, "disagree": 0, "too_close_to_tell": 1}, "mean_difference": -13.0, "mean_absolute_difference_as_percent_of_the_mean_size": 5.4, "mean_absolute_difference_in_changes_between_members_as_percent_of_their_mean_size": 15.1}, "PBEsol against r²SCAN+rVV10": {"on_each_member's_sign": {"agree": 4, "disagree": 0}, "on_each_pair's_order": {"agree": 5, "disagree": 1}, "mean_difference": 15.7, "mean_absolute_difference_as_percent_of_the_mean_size": 6.5, "mean_absolute_difference_in_changes_between_members_as_percent_of_their_mean_size": 18.5}, "LDA against r²SCAN+rVV10": {"on_each_member's_sign": {"agree": 4, "disagree": 0}, "on_each_pair's_order": {"agree": 6, "disagree": 0}, "mean_difference": -67.4, "mean_absolute_difference_as_percent_of_the_mean_size": 27.9, "mean_absolute_difference_in_changes_between_members_as_percent_of_their_mean_size": 10.8}, "one-shot HSE06 against r²SCAN+rVV10": {"on_each_member's_sign": {"agree": 4, "disagree": 0}, "on_each_pair's_order": {"agree": 5, "disagree": 1}, "mean_difference": 36.6, "mean_absolute_difference_as_percent_of_the_mean_size": 15.1, "mean_absolute_difference_in_changes_between_members_as_percent_of_their_mean_size": 30.6}}}, {"quantity": "the film's gap, in eV", "methods_and_checks": ["Single points, in VASP unless another code is named, on r²SCAN+rVV10 structures that the learned potential PET-MAD searched, at 0 K with static nuclei. One-shot HSE06 is HSE06's energy and levels on r²SCAN+rVV10's orbitals, without self-consistency. The crystals' ionisation energies in HSE06, one-shot or self-consistent, against 9 from photoemission on oxides and GaN: 7% off on average (our mark is 10%), and 3 are too large in size; the changes between them are 71% off (mark 50%), and 24 of 27 go the right way. This missed our marks. A search with twice the effort, from another seed, found a lower form, by over 0.02 J/m², in 3 of 34 films with an ending or moved ions that keep their phase. The largest gain was 0.09 J/m², or 8% of their mean surface energy. The records give the forms so found, but a film with no such start may have missed as much. With hydrogen on the faces, the levels depend on which of several nearly tied arrangements is lowest. In 33 of our first 94 watered films with several forms, those within 0.1 eV of each other differed by over 0.5 eV in the vacuum's step, and by up to 1.9 eV, or 30% of an ionisation energy. One-shot gaps are wider than self-consistent ones by 10% in TiO2, 32% in CeO2, and within 5% of them in our other compounds that had both."], "members": [{"member": "monoclinic (P2₁/c), (-111)", "r²SCAN+rVV10": 4.29, "one-shot HSE06": 5.46}, {"member": "monoclinic (P2₁/c), (111)", "r²SCAN+rVV10": 4.25, "one-shot HSE06": 5.43}, {"member": "polar orthorhombic (Pca2₁), (111)", "note": "Its faces have over 11 μC/cm² of uncancelled charge. Some of its molecules are on no cation, and its levels depend on how those are turned, so they aren't compared."}, {"member": "tetragonal (P4₂/nmc), (101)", "r²SCAN+rVV10": 4.78, "one-shot HSE06": 6.01}], "agreement": {"margin": 0.05, "one-shot HSE06 against r²SCAN+rVV10": {"on_each_member's_sign": {"agree": 3, "disagree": 0}, "on_each_pair's_order": {"agree": 2, "disagree": 0, "too_close_to_tell": 1}, "mean_difference": 1.19, "mean_absolute_difference_as_percent_of_the_mean_size": 26.9, "mean_absolute_difference_in_changes_between_members_as_percent_of_their_mean_size": 11.3}}}, {"quantity": "the crystal's ionisation energy through the film's faces, as their mean, in eV", "methods_and_checks": ["Single points, in VASP unless another code is named, on r²SCAN+rVV10 structures that the learned potential PET-MAD searched, at 0 K with static nuclei. One-shot HSE06 is HSE06's energy and levels on r²SCAN+rVV10's orbitals, without self-consistency. The crystals' ionisation energies in HSE06, one-shot or self-consistent, against 9 from photoemission on oxides and GaN: 7% off on average (our mark is 10%), and 3 are too large in size; the changes between them are 71% off (mark 50%), and 24 of 27 go the right way. This missed our marks. A search with twice the effort, from another seed, found a lower form, by over 0.02 J/m², in 3 of 34 films with an ending or moved ions that keep their phase. The largest gain was 0.09 J/m², or 8% of their mean surface energy. The records give the forms so found, but a film with no such start may have missed as much. With hydrogen on the faces, the levels depend on which of several nearly tied arrangements is lowest. In 33 of our first 94 watered films with several forms, those within 0.1 eV of each other differed by over 0.5 eV in the vacuum's step, and by up to 1.9 eV, or 30% of an ionisation energy. One-shot gaps are wider than self-consistent ones by 10% in TiO2, 32% in CeO2, and within 5% of them in our other compounds that had both."], "members": [{"member": "monoclinic (P2₁/c), (-111)", "r²SCAN+rVV10": 6.76, "one-shot HSE06": 7.49}, {"member": "monoclinic (P2₁/c), (111)", "r²SCAN+rVV10": 7.86, "one-shot HSE06": 8.59}, {"member": "polar orthorhombic (Pca2₁), (111)", "note": "Its faces have over 11 μC/cm² of uncancelled charge. Some of its molecules are on no cation, and its levels depend on how those are turned, so they aren't compared."}, {"member": "tetragonal (P4₂/nmc), (101)", "r²SCAN+rVV10": 7.41, "one-shot HSE06": 8.13}], "agreement": {"margin": 0.05, "one-shot HSE06 against r²SCAN+rVV10": {"on_each_member's_sign": {"agree": 3, "disagree": 0}, "on_each_pair's_order": {"agree": 3, "disagree": 0}, "mean_difference": 0.727, "mean_absolute_difference_as_percent_of_the_mean_size": 9.9, "mean_absolute_difference_in_changes_between_members_as_percent_of_their_mean_size": 0.9}}}, {"quantity": "the energy of the change from the bare film, against free HF at 0 K, in eV for each (HF taken up)", "methods_and_checks": ["Single points, in VASP unless another code is named, on r²SCAN+rVV10 structures that the learned potential PET-MAD searched, at 0 K with static nuclei. One-shot HSE06 is HSE06's energy and levels on r²SCAN+rVV10's orbitals, without self-consistency. It hasn't been checked against measurements. A search with twice the effort, from another seed, found a lower form, by over 0.02 J/m², in 3 of 34 films with an ending or moved ions that keep their phase. The largest gain was 0.09 J/m², or 8% of their mean surface energy. The records give the forms so found, but a film with no such start may have missed as much."], "members": [{"member": "monoclinic (P2₁/c), (-111)", "r²SCAN+rVV10": -1.7, "r²SCAN": -1.583, "PBEsol": -1.464, "LDA": -1.823, "one-shot HSE06": -1.389}, {"member": "monoclinic (P2₁/c), (111)", "r²SCAN+rVV10": -1.854, "r²SCAN": -1.735, "PBEsol": -1.629, "LDA": -2.004, "one-shot HSE06": -1.562}, {"member": "polar orthorhombic (Pca2₁), (111)", "note": "Its faces have over 11 μC/cm² of uncancelled charge. Some of its molecules are on no cation, and its levels depend on how those are turned, so they aren't compared.", "r²SCAN+rVV10": -1.724, "r²SCAN": -1.617, "PBEsol": -1.511, "LDA": -1.854, "one-shot HSE06": -1.447}, {"member": "tetragonal (P4₂/nmc), (101)", "r²SCAN+rVV10": -1.699, "r²SCAN": -1.601, "PBEsol": -1.49, "LDA": -1.81, "one-shot HSE06": -1.443}], "agreement": {"margin": 0.03, "all methods": {"on_each_member's_sign": {"agree": 4, "disagree": 0}, "on_each_pair's_order": {"agree": 3, "disagree": 0, "too_close_to_tell": 3}}, "r²SCAN against r²SCAN+rVV10": {"on_each_member's_sign": {"agree": 4, "disagree": 0}, "on_each_pair's_order": {"agree": 3, "disagree": 0, "too_close_to_tell": 3}, "mean_difference": 0.11, "mean_absolute_difference_as_percent_of_the_mean_size": 6.3, "mean_absolute_difference_in_changes_between_members_as_percent_of_their_mean_size": 14.9}, "PBEsol against r²SCAN+rVV10": {"on_each_member's_sign": {"agree": 4, "disagree": 0}, "on_each_pair's_order": {"agree": 3, "disagree": 0, "too_close_to_tell": 3}, "mean_difference": 0.221, "mean_absolute_difference_as_percent_of_the_mean_size": 12.7, "mean_absolute_difference_in_changes_between_members_as_percent_of_their_mean_size": 19.0}, "LDA against r²SCAN+rVV10": {"on_each_member's_sign": {"agree": 4, "disagree": 0}, "on_each_pair's_order": {"agree": 3, "disagree": 0, "too_close_to_tell": 3}, "mean_difference": -0.129, "mean_absolute_difference_as_percent_of_the_mean_size": 7.4, "mean_absolute_difference_in_changes_between_members_as_percent_of_their_mean_size": 25.4}, "one-shot HSE06 against r²SCAN+rVV10": {"on_each_member's_sign": {"agree": 4, "disagree": 0}, "on_each_pair's_order": {"agree": 3, "disagree": 0, "too_close_to_tell": 3}, "mean_difference": 0.284, "mean_absolute_difference_as_percent_of_the_mean_size": 16.3, "mean_absolute_difference_in_changes_between_members_as_percent_of_their_mean_size": 36.8}}}, {"quantity": "the mean surface stress, in N/m", "methods_and_checks": ["Single points, in VASP unless another code is named, on r²SCAN+rVV10 structures that the learned potential PET-MAD searched, at 0 K with static nuclei. One-shot HSE06 is HSE06's energy and levels on r²SCAN+rVV10's orbitals, without self-consistency. It hasn't been checked against measurements. A search with twice the effort, from another seed, found a lower form, by over 0.02 J/m², in 3 of 34 films with an ending or moved ions that keep their phase. The largest gain was 0.09 J/m², or 8% of their mean surface energy. The records give the forms so found, but a film with no such start may have missed as much."], "members": [{"member": "monoclinic (P2₁/c), (-111)", "r²SCAN+rVV10": -0.47}, {"member": "monoclinic (P2₁/c), (111)", "r²SCAN+rVV10": -0.75}, {"member": "polar orthorhombic (Pca2₁), (111)", "note": "Its faces have over 11 μC/cm² of uncancelled charge. Some of its molecules are on no cation, and its levels depend on how those are turned, so they aren't compared."}, {"member": "tetragonal (P4₂/nmc), (101)", "r²SCAN+rVV10": -0.96}]}]}